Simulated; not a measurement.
{"formula": "Tl6SI4", "space_group": "P4/mnc", "property": "relaxed structure and ground state", "method": {"name": "OFR2", "program": "VASP 6.6.1", "in_general": "The crystal is relaxed with density functional theory in VASP, a plane-wave PAW code, using OFR2, a meta-GGA functional that takes the density's Laplacian in place of the orbitals' kinetic energy, with spin. DFT starts from a learned potential's guess (PET-MAD or PET-OMat) where that lies near the starting structure, and from the starting structure too where the guess goes far. A few collinear magnetic orders are tried wherever a moment survives, and the relaxation keeps the starting symmetry unless such an order lowers it. All this is at 0 K, for perfectly ordered crystals, without zero-point energy, spin–orbit coupling, a Hubbard U or long-range dispersion forces. VASP gives the energies, forces and stresses, and our own optimiser moves the atoms and the cell, with the stress corrected for the finite cutoff. In our tests 14 of 17 magnets with up to four atoms gave a result, for 4 to 38 core-hours each, and most larger ones hadn't after three hours on 16 CPUs. Its stress missed its energy's slope by enough to move the volumes of elemental H, Mn and Fe by 4 to 5%, and its forces on Zr were noisy by up to 0.08 eV/Å. Two elements that it doesn't take here converged in it to energies that seem too low by over 0.1 eV per atom, and a compound could do the same.", "caveats": ["Spin–orbit coupling, which is left out, may narrow this gap. In our tests on 202 insulators with thallium, pooled over methods from PBE and r²SCAN to hybrids and G₀W₀, it took 0.15 eV off the gap in the median, and up to 1.0.", "In our tests this functional took one or more elements, which it isn't run on, to energies that seem too low by over 0.1 eV per atom. A compound could do the same."]}, "structure": {"cell": {"a": 9.11, "c": 9.612}, "sites": [["Tl", "4e", 0, 0, 0.2991], ["Tl", "8h", 0.1052, 0.3091, 0], ["S", "2a", 0, 0, 0], ["I", "8g", 0.1642, 0.6642, 0.25]], "relaxed_in": "OFR2", "starting_structure": "a measured one from the Crystallography Open Database", "before_relaxation": {"space_group": "P4/mnc", "cell": {"a": 9.176, "c": 9.588}, "sites": [["Tl", "4e", 0, 0, 0.2984], ["Tl", "8h", 0.1076, 0.3101, 0], ["S", "2a", 0, 0, 0], ["I", "8g", 0.1623, 0.6623, 0.25]]}}, "values": {"volume_Å3_per_atom": 36.27, "density_g_per_cm3": 7.35, "formation_energy_eV_per_atom": -0.607, "band_gap_eV": 1.62, "least_direct_gap_eV": 1.62, "magnetic_order": "none"}, "measured": ["Measured at an unlisted temperature: a = 9.176 Å and c = 9.588 Å (Nguyen et al., Chemistry of Materials, 2013; COD 4001792). The relaxed volume is 1.2% smaller. In the measured cell, the relaxed fractional coordinates put every atom within 0.03 Å of its measured place."], "notes_on_the_results": {"notes": ["Relaxed Tl₆SI₄: space group P4/mnc, 22 atoms in the primitive cell, 36.27 Å³ per atom, 7.35 g/cm³", "Neighbours: Tl1 has 1 S at 2.88 Å and 4 I at 3.44 Å. Tl2 has 1 S at 2.97 Å, 6 I (2 at 3.44, 2 at 3.45 and 2 at 4.07 Å) and 1 Tl at 3.97 Å. S has 6 Tl (2 at 2.88 and 4 at 2.97 Å). I has 8 Tl (4 at 3.44, 2 at 3.45 and 2 at 4.07 Å). The shortest Tl–Tl distance is 3.86 Å.", "Formation energy: −0.607 eV per atom, from hcp Tl (space group P6_3/mmc), orthorhombic S₈ (space group Fddd) and solid I₂ (space group Cmce).", "Magnetism: no moments survive from a start with parallel spins.", "Band gap (OFR2): 1.62 eV, direct, at Γ. Spin–orbit coupling, which is left out, may narrow this gap. In our tests on 202 insulators with thallium, pooled over methods from PBE and r²SCAN to hybrids and G₀W₀, it took 0.15 eV off the gap in the median, and up to 1.0."]}, "run_times": {"this_calculation": ["VASP, OFR2 single point (22 atoms, 8 k-points, spin-polarised, light settings): 16 min on 4 vCPUs (AMD EPYC).", "The learned potential PET-OMat, finite-difference Hessian to precondition DFT's relaxation, 2 runs (22 atoms): 7 to 12 s each on 4 vCPUs (AMD EPYC).", "VASP, OFR2 relaxation, 2 runs (22 atoms): 21 min (36 k-points, 3 steps) and 35 min (8 k-points, 5 steps) on 16 vCPUs (Intel Xeon).", "VASP, OFR2 single point with band energies (22 atoms, 3×3×3 k-mesh, bands at 57 k-points): 15 min on 16 vCPUs (Intel Xeon).", "Together these used 20 vCPU-hours."]}}